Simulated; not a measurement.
{"formula": "NaY3SiS7", "space_group": "P6_3", "property": "elastic stiffness", "method": {"name": "r²SCAN, from the stresses under strains of about 1% with the atoms relaxed, at 0 K", "program": "dft", "known_error": "In our tests of r²SCAN on semiconductors and insulators without moments, the bulk modulus was typically 6% from the measured one (167 crystals), and the shear modulus 4%, mostly too high (57)."}, "notes": ["The constants are the independent ones, in Voigt's notation, with x along a and y in the plane of a and b.", "The first three moduli are a polycrystal's, as Hill's means of Reuss's and Voigt's bounds, and they give the sound speeds and the Debye temperature. The hydrostatic bulk modulus is a single crystal's, in the limit of zero pressure. The minimum conductivity is Cahill's estimate of what vibrations alone would carry in the same solid fully disordered, at high temperature, and isn't the crystal's.", "An elastically stable crystal can still have unstable vibrations.", "The remaining notes are on the crystal's structure and ground state.", "The gap in r²SCAN is typically 20 to 30% too narrow, by our tests."], "values": {"bulk_modulus_GPa": 67.8, "shear_modulus_GPa": 34.6, "young_modulus_GPa": 88.8, "poisson_ratio": 0.28, "elastically_stable": true, "elastic_constants_GPa": {"C11": 120, "C12": 38.1, "C13": 55.4, "C33": 78.3, "C44": 45.5}, "density_g_per_cm3": 3.66, "hydrostatic_bulk_modulus_GPa": 67.1, "bulk_modulus_bounds_GPa": [67.1, 68.5], "shear_modulus_bounds_GPa": [31.6, 37.7], "universal_anisotropy_index": 0.99, "bulk_over_shear_modulus": 1.96, "young_moduli_along_x_y_z_GPa": [80.9, 80.9, 39.5], "linear_compressibilities_along_x_y_z_per_TPa": [3.66, 3.66, 7.59], "longitudinal_sound_speed_km_per_s": 5.58, "transverse_sound_speed_km_per_s": 3.08, "mean_sound_speed_km_per_s": 3.43, "debye_temperature_K": 373, "minimum_lattice_thermal_conductivity_W_per_m_K": 0.87}, "measured": ["Measured: density 3.821 g/cm³ (hexagonal, single crystal, calculated from cell, X-ray).", "Measured: density 3.821 g/cm³ (hexagonal, single crystal, X-ray density)."], "structure": {"cell": {"a": 9.945, "c": 5.742}, "sites": [["Na", "2a", 0, 0, 0], ["Y", "6c", 0.1315, 0.3623, 0.2849], ["Si", "2b", "1/3", "2/3", 0.8727], ["S", "2b", "1/3", "2/3", 0.5055], ["S", "6c", 0.0971, 0.2612, 0.7472], ["S", "6c", 0.1087, 0.5853, 0.0223]], "relaxed_in": "r²SCAN", "starting_structure": "a measured one from the Crystallography Open Database"}, "ground_state": {"method": "r²SCAN", "program": "dft", "energy_above_hull_meV_per_atom": 60, "magnetic_order": "none"}, "run_times": {"this_property": ["r²SCAN relaxation in a fixed cell for the elastic constants, 5 runs (24 atoms, 45 k-points): from 22 s to 51 s (both of those: 5 steps) on 16 vCPUs (AMD EPYC), summing to 2.9 min."]}}